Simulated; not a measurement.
{"material": "amorphous SiO₂/largely crystalline HfO₂ with an oxide layer of 75% La and 25% Rb", "family": "dipole layers between amorphous silica and largely crystalline hafnia", "design": {"dopant": "Rb", "codopant": "La", "share": 75}, "added_cations_1e14_per_cm2": {"La": 5.44, "Rb": 1.81}, "method": "Learned potentials made this structure. NEP89 quenched the two films, and PET-MAD relaxed them, and then, with every mass set to 25 u, melted the middle of the stack at 5000 K, held it at 3200 K for 4.5 ps, cooled it to 1400 K in 9 ps and then to 100 K, and relaxed it. r²SCAN at 500 eV (PAW, Γ point, dipole correction) then relaxed it for up to 12 steps, towards 0.12 eV/Å. Atoms tagged 0 stayed where the potentials put them, and those tagged 2 moved as one body. The undoped stacks' and crystalline oxides' values were calculated beforehand in the DFT code, with the same PAW files. A threshold shift is the vacuum step of a blank, which is the same stack with a layer of HfO₂, less this stack's.", "check_against_measurements": "This method missed its check: for six elements, differences between mean shifts were 0.32 V off, where 0.25 was allowed and predicting no change gives 0.44. That supports a large change's direction, and not its size. The other quantities are unchecked. No measured shift was compared for Rb.", "limits": "There is no silicon channel, gate metal or fixed charge, and the layer was put at the interface by hand. The potentials have no explicit long-range electrostatics. PET-MAD's energies favour large dipoles more than r²SCAN's do, so it probably exaggerates differences between layers. The slab's free faces can set its gap. The melt's height is fixed by an assumed volume for each oxide, which the added thickness mostly repeats.", "note": "This is one small glass. Its step scatters from glass to glass by 0.6 to 1.2 V, depending on the layer, so only the mean of many is a prediction. A state's shares are as the DFT code divides it among the atoms, and another division would give other shares.", "zero_of_the_shifts": "The blank only adds HfO₂ to HfO₂, which should shift nothing, yet its vacuum step lies 0.26 ± 0.05 V from that of the stack with no layer, for an unknown cause. So the zero of these shifts is unsure by about that much, and those from the blank were mostly more negative than the measured ones.", "threshold_shift_of_all_cells_V": {"mean": -1.153, "standard_error": 0.085, "cells": 126, "mean_from_the_stack_with_no_layer": -0.885}, "r2SCAN": {"vacuum_step_hafnia_less_silica_eV": -0.303, "slab_gap_eV": 4.099, "highest_filled_state_shares": {"Si": 0.0, "O": 0.95, "Hf": 0.05, "La": 0.0, "Rb": 0.0}, "lowest_empty_state_shares": {"Si": 0.0, "O": 0.37, "Hf": 0.55, "La": 0.07, "Rb": 0.0}, "threshold_shift_V": -2.001, "largest_force_left_eV_per_angstrom": 0.078, "dopants": {"La": {"effective_coordination_number": 5.52, "oxygen_bond_angstrom": 2.431, "share_of_its_oxygens_on_Si": 0.46, "share_of_its_oxygens_on_Hf": 0.61}, "Rb": {"effective_coordination_number": 6.15, "oxygen_bond_angstrom": 2.836, "share_of_its_oxygens_on_Si": 0.69, "share_of_its_oxygens_on_Hf": 0.46}}, "Si_O_Si_bridges": 41, "oxygens_on_one_Si": 14, "O_O_bonds": 0}, "structure_from_the_learned_potentials": {"cell_angstrom": [10.5, 10.5, 30.0], "elements": "Si O Si Si Si O O Si O O Si O O O O O Si O Si O O O O Si O Si Si O O O O Si O O O Si Si Si O O O Si Si Si Si O Si O O O O O O Si O O Si O O O O O O O O O Si O O Si O O Hf Hf O O O O Hf O Hf O O O O O O O Hf O O O O Hf Hf O O O Hf Hf O O Hf Hf O O O Hf O O O O O O O Hf Hf O Hf O O O O O O O O Hf O Hf O Hf Hf O O Hf O Hf O Hf O Hf Hf O La La O O O La Rb La La O O O Rb La O O O O", "tags": "000101000001100001110101011000110100001110110110101011000011010011101011212221211122111211212222122122212211221122212211112211121211211221221111111111111111111111", "positions_angstrom": [[4.517, 4.554, 6.469], [3.075, 4.313, 7.162], [4.161, 9.939, 6.486], [6.355, 6.875, 11.126], [8.043, 7.101, 6.552], [4.333, 0.597, 10.504], [4.951, 3.144, 5.812], [3.866, 0.668, 8.967], [1.1, 3.578, 8.829], [8.564, 9.489, 8.918], [5.426, 1.963, 6.829], [7.71, 0.38, 10.831], [0.555, 2.583, 12.932], [9.339, 2.092, 8.557], [1.422, 2.11, 6.722], [8.844, 5.83, 5.955], [1.598, 0.598, 7.302], [4.002, 7.613, 14.613], [4.315, 3.109, 12.907], [6.886, 8.276, 10.527], [9.036, 8.365, 6.614], [2.685, 6.99, 12.506], [6.899, 2.22, 7.395], [7.873, 4.803, 12.769], [2.257, 0.732, 8.781], [3.99, 7.871, 13.023], [8.097, 9.379, 10.502], [7.51, 6.721, 8.049], [4.508, 1.939, 8.183], [8.569, 0.456, 6.66], [9.836, 8.24, 14.401], [9.303, 9.287, 13.244], [5.689, 4.797, 7.576], [3.383, 4.235, 16.259], [2.621, 10.382, 6.267], [6.006, 6.187, 8.348], [9.541, 4.578, 6.671], [8.461, 1.982, 7.176], [3.803, 9.447, 12.588], [5.624, 6.094, 9.893], [9.073, 8.782, 11.702], [9.264, 9.726, 7.45], [2.271, 5.501, 12.985], [1.844, 4.737, 15.949], [1.624, 3.633, 7.276], [10.355, 9.394, 16.799], [0.198, 1.351, 13.945], [5.227, 0.574, 6.014], [5.312, 7.195, 12.329], [0.638, 4.596, 6.412], [5.237, 3.063, 14.236], [5.017, 7.252, 7.627], [7.956, 9.766, 14.082], [4.327, 0.443, 12.177], [9.304, 4.631, 8.304], [4.519, 5.859, 5.478], [5.155, 7.275, 6.001], [0.322, 10.137, 7.495], [7.5, 5.793, 11.523], [3.425, 1.675, 12.815], [6.736, 7.377, 5.617], [7.582, 3.222, 12.544], [4.384, 8.617, 5.58], [4.37, 9.854, 8.126], [9.502, 4.822, 12.983], [9.784, 3.492, 10.76], [0.036, 3.891, 12.168], [8.979, 3.137, 6.154], [10.305, 0.061, 13.045], [10.008, 3.449, 9.189], [1.298, 4.854, 11.876], [1.238, 0.933, 15.096], [3.613, 3.139, 23.002], [1.684, 7.035, 20.423], [8.856, 1.728, 22.517], [3.615, 1.767, 24.476], [1.866, 4.257, 22.7], [5.182, 3.727, 19.136], [0.114, 3.143, 22.997], [8.967, 2.918, 18.596], [5.412, 1.984, 20.365], [1.437, 0.089, 19.254], [5.362, 1.729, 22.516], [3.611, 7.027, 24.447], [1.712, 5.938, 17.035], [8.254, 8.644, 18.157], [3.935, 0.671, 19.819], [1.868, 9.514, 22.688], [3.41, 9.411, 18.989], [3.23, 9.549, 17.012], [7.114, 4.588, 24.52], [0.174, 2.567, 20.73], [3.61, 4.585, 24.522], [0.117, 8.397, 22.968], [5.362, 5.735, 24.086], [8.862, 4.254, 22.705], [5.528, 9.046, 18.589], [3.62, 9.823, 24.506], [8.867, 0.473, 24.094], [7.129, 10.342, 18.617], [5.362, 4.255, 22.71], [0.116, 4.588, 24.515], [7.116, 8.394, 22.972], [2.082, 1.761, 20.266], [0.113, 7.027, 24.44], [5.359, 6.982, 22.494], [5.009, 6.099, 17.816], [8.936, 6.674, 20.417], [5.371, 9.512, 22.691], [1.866, 6.987, 22.49], [7.783, 5.558, 18.981], [2.542, 5.458, 19.666], [7.111, 1.769, 24.477], [0.118, 9.825, 24.506], [0.116, 1.768, 24.467], [8.768, 1.785, 20.422], [3.618, 8.395, 22.97], [7.111, 7.028, 24.449], [8.43, 8.893, 15.962], [0.715, 3.65, 16.312], [7.24, 7.741, 20.414], [7.04, 0.51, 20.533], [8.858, 6.984, 22.491], [7.12, 9.824, 24.511], [7.219, 3.08, 20.784], [3.635, 2.885, 20.97], [10.454, 8.3, 20.83], [1.865, 5.735, 24.079], [7.106, 7.381, 16.358], [7.111, 3.141, 23.003], [1.787, 8.147, 18.655], [6.6, 7.275, 18.407], [8.863, 5.735, 24.081], [9.226, 0.305, 19.1], [6.892, 3.913, 16.44], [5.369, 0.473, 24.095], [1.87, 1.731, 22.515], [7.082, 3.697, 18.313], [8.866, 9.512, 22.689], [1.869, 0.473, 24.092], [3.322, 8.255, 20.732], [10.389, 9.039, 18.814], [3.666, 4.652, 18.318], [2.181, 2.974, 18.654], [10.339, 1.437, 16.923], [6.684, 2.291, 10.619], [1.599, 5.516, 14.5], [0.086, 5.528, 20.837], [6.348, 1.706, 18.404], [7.114, 1.643, 14.431], [9.261, 5.559, 15.674], [5.421, 5.51, 15.304], [0.322, 4.513, 18.819], [10.098, 6.957, 18.755], [7.207, 5.452, 14.043], [7.716, 0.181, 16.584], [3.714, 1.481, 16.041], [1.924, 8.205, 15.965], [3.517, 4.519, 13.242], [9.394, 1.857, 14.817], [5.815, 0.779, 12.639], [4.951, 3.337, 11.463]]}, "structure_after_r2SCAN": {"cell_angstrom": [10.5, 10.5, 30.0], "elements": "Si O Si Si Si O O Si O O Si O O O O O Si O Si O O O O Si O Si Si O O O O Si O O O Si Si Si O O O Si Si Si Si O Si O O O O O O Si O O Si O O O O O O O O O Si O O Si O O Hf Hf O O O O Hf O Hf O O O O O O O Hf O O O O Hf Hf O O O Hf Hf O O Hf Hf O O O Hf O O O O O O O Hf Hf O Hf O O O O O O O O Hf O Hf O Hf Hf O O Hf O Hf O Hf O Hf Hf O La La O O O La Rb La La O O O Rb La O O O O", "tags": "000101000001100001110101011000110100001110110110101011000011010011101011212221211122111211212222122122212211221122212211112211121211211221221111111111111111111111", "positions_angstrom": [[4.517, 4.554, 6.469], [3.075, 4.313, 7.162], [4.161, 9.939, 6.486], [6.258, 7.098, 11.079], [8.043, 7.101, 6.552], [4.317, 0.746, 10.488], [4.951, 3.144, 5.812], [3.866, 0.668, 8.967], [1.1, 3.578, 8.829], [8.564, 9.489, 8.918], [5.426, 1.963, 6.829], [7.503, 0.601, 10.555], [0.539, 2.901, 12.937], [9.339, 2.092, 8.557], [1.422, 2.11, 6.722], [8.844, 5.83, 5.955], [1.598, 0.598, 7.302], [3.768, 7.908, 14.488], [4.145, 3.416, 12.786], [6.731, 8.504, 10.463], [9.036, 8.365, 6.614], [2.582, 7.298, 12.274], [6.899, 2.22, 7.395], [7.788, 5.088, 12.678], [2.257, 0.732, 8.781], [3.851, 8.144, 12.904], [7.954, 9.59, 10.433], [7.51, 6.721, 8.049], [4.508, 1.939, 8.183], [8.569, 0.456, 6.66], [9.628, 8.619, 14.371], [9.182, 9.675, 13.2], [5.689, 4.797, 7.576], [3.141, 4.715, 16.101], [2.621, 10.382, 6.267], [6.006, 6.187, 8.348], [9.541, 4.578, 6.671], [8.461, 1.982, 7.176], [3.731, 9.728, 12.532], [5.593, 6.186, 9.888], [8.928, 9.136, 11.68], [9.264, 9.726, 7.45], [2.112, 5.839, 12.797], [1.624, 5.258, 15.764], [1.624, 3.633, 7.276], [10.058, 9.995, 16.651], [0.147, 1.676, 13.948], [5.227, 0.574, 6.014], [5.196, 7.415, 12.278], [0.638, 4.596, 6.412], [5.077, 3.442, 14.106], [5.017, 7.252, 7.627], [7.843, 10.254, 13.958], [4.266, 0.722, 12.156], [9.304, 4.631, 8.304], [4.519, 5.859, 5.478], [5.155, 7.275, 6.001], [0.322, 10.137, 7.495], [7.501, 6.134, 11.462], [3.319, 1.944, 12.728], [6.736, 7.377, 5.617], [7.449, 3.531, 12.398], [4.384, 8.617, 5.58], [4.37, 9.854, 8.126], [9.406, 5.05, 12.929], [9.731, 3.577, 10.743], [-0.049, 4.138, 12.112], [8.979, 3.137, 6.154], [10.289, 0.372, 13.036], [10.008, 3.449, 9.189], [1.134, 5.165, 11.704], [1.243, 1.329, 15.076], [3.261, 3.816, 22.823], [1.348, 7.651, 20.248], [8.504, 2.405, 22.338], [3.263, 2.444, 24.298], [1.513, 4.934, 22.521], [4.81, 4.248, 18.904], [-0.238, 3.819, 22.819], [8.662, 3.532, 18.453], [5.067, 2.581, 20.201], [1.092, 0.753, 18.993], [5.009, 2.405, 22.337], [3.258, 7.703, 24.269], [1.53, 6.465, 16.854], [7.984, 9.193, 18.051], [3.581, 1.294, 19.624], [1.516, 10.19, 22.509], [3.127, 10.007, 18.831], [2.999, 10.098, 16.85], [6.761, 5.264, 24.342], [-0.164, 3.194, 20.558], [3.258, 5.261, 24.344], [-0.236, 9.074, 22.79], [5.009, 6.412, 23.907], [8.51, 4.931, 22.527], [5.208, 9.606, 18.463], [3.267, 10.5, 24.328], [8.514, 1.149, 23.915], [6.819, 10.892, 18.512], [5.009, 4.932, 22.532], [-0.237, 5.264, 24.336], [6.764, 9.07, 22.794], [1.745, 2.386, 20.12], [-0.24, 7.704, 24.261], [5.007, 7.659, 22.315], [4.714, 6.645, 17.669], [8.604, 7.35, 20.26], [5.018, 10.188, 22.512], [1.513, 7.663, 22.311], [7.479, 6.183, 18.847], [2.201, 6.069, 19.505], [6.758, 2.446, 24.299], [-0.235, 10.501, 24.328], [-0.237, 2.445, 24.289], [8.425, 2.404, 20.245], [3.265, 9.071, 22.791], [6.758, 7.704, 24.27], [8.149, 9.425, 15.876], [0.455, 4.22, 16.122], [6.9, 8.39, 20.263], [6.698, 1.12, 20.415], [8.505, 7.66, 22.312], [6.768, 10.5, 24.333], [6.866, 3.715, 20.595], [3.283, 3.52, 20.783], [10.119, 8.954, 20.654], [1.513, 6.412, 23.9], [6.846, 7.89, 16.234], [6.758, 3.817, 22.824], [1.487, 8.782, 18.485], [6.273, 7.835, 18.238], [8.511, 6.411, 23.902], [8.896, 0.898, 18.955], [6.633, 4.457, 16.349], [5.016, 1.149, 23.916], [1.517, 2.407, 22.336], [6.771, 4.302, 18.224], [8.513, 10.189, 22.51], [1.516, 1.15, 23.914], [2.98, 8.894, 20.572], [10.078, 9.653, 18.649], [3.318, 5.26, 18.14], [1.779, 3.542, 18.467], [10.478, 2.03, 16.938], [6.518, 2.548, 10.521], [1.413, 5.958, 14.284], [-0.273, 6.169, 20.712], [6.104, 2.278, 18.288], [7.001, 2.073, 14.393], [9.032, 6.105, 15.576], [5.222, 5.915, 15.126], [-0.044, 5.15, 18.688], [9.864, 7.538, 18.608], [7.076, 5.72, 13.932], [7.176, 0.59, 16.419], [3.797, 2.013, 16.109], [1.664, 8.789, 15.819], [3.32, 4.82, 13.085], [9.337, 2.149, 14.81], [5.742, 1.108, 12.603], [4.767, 3.592, 11.328]]}, "run_times": ["melt and quench of 2 cells with the learned potential PET-MAD, 64 runs (162 atoms): 1,971 to 5,144 s each on 4 vCPUs (AMD EPYC, Intel Xeon).", "r²SCAN relaxation, 126 runs (162 atoms): 99 to 1,410 s each on 16 vCPUs (AMD EPYC, Intel Xeon).", "HSE06 single point, 4 runs (162 atoms): 381 to 1,614 s each on 16 vCPUs (AMD EPYC, Intel Xeon)."]}